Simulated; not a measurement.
{"material": "amorphous Ga₇₅Ge₂₅ oxide", "nominal_atomic_percent": {"Ga": 28.57, "Ge": 9.52, "O": 61.9}, "how_its_cells_were_made": "The learned potential PET-MAD-S 1.6 cooled 6 melts of about 98 atoms (starting temperature 3200 to 3800 K) at 71 to 83 K/ps, with its pressure corrected to DFT's, to 45% of their starting temperature, and then to 300 K in a few ps. VASP, in r²SCAN+rVV10 without spin, then relaxed each glass's atoms and volume at 0 K. Springs kept the hot anions from pairing. So fast a quench leaves more disorder than a real glass has, and the composition may really crystallise or unmix.", "cell": "Number 6 of 6. One cell's values scatter about the glass's.", "atoms_in_the_cell": {"Ga": 28, "Ge": 9, "O": 60}, "structure": {"method": "A learned potential's quench, last relaxed in r²SCAN+rVV10 by our DFT code.", "cubic_cell_side_angstrom": 10.717, "positions_angstrom": {"Ga": [[6.64, 8.73, 0.3], [7.73, 6.43, 4.56], [3.15, 3.26, 2.41], [6.09, 2.43, 2.66], [5.68, 6.1, 10.6], [0.69, 7.8, 10.42], [2.6, 1.39, 7.57], [3.27, 0.06, 2.4], [9.74, 9.67, 8.74], [10.24, 2.07, 6.56], [1.83, 8.86, 7.69], [9.9, 1.59, 10.09], [3.94, 9.39, 4.93], [4.13, 2.17, 5.06], [5.14, 1.1, 0.42], [10.04, 4.5, 0.84], [6.94, 8.61, 6.89], [7.98, 0.31, 1.07], [7.86, 0.94, 7.73], [9.2, 8.27, 2.61], [1.5, 1.33, 4.53], [8.85, 6.42, 9.83], [5.08, 10.45, 8.62], [5.51, 2.46, 7.96], [2.12, 0.09, 10.06], [7.3, 3.12, 5.35], [6.79, 5.22, 7.74], [4.63, 7.52, 6.83]], "Ge": [[9.5, 2.42, 3.11], [5.24, 5.63, 2.86], [7.27, 3.38, 10.4], [9.68, 5.19, 6.64], [3.57, 7.83, 1.67], [3.01, 5.97, 8.85], [10.05, 8.19, 5.64], [1.73, 3.37, 10.05], [0.17, 10.57, 1.82]], "O": [[3.87, 2.45, 6.86], [8.28, 7.93, 5.66], [0.08, 9.14, 6.93], [10.25, 8.91, 4.08], [8.67, 5.53, 8.09], [8.49, 2.21, 0.52], [6.24, 3.75, 6.79], [8.4, 1.89, 6.2], [5.85, 2.16, 4.55], [9.07, 10.61, 10.31], [9.79, 7.93, 9.38], [3.94, 5.95, 7.4], [7.14, 7.22, 10.06], [3.69, 9.1, 3.03], [7.83, 9.17, 1.65], [6.43, 6.77, 6.94], [9.81, 1.12, 8.23], [7.29, 2.39, 8.9], [5.38, 8.72, 8.14], [3.65, 6.38, 2.66], [4.76, 3.94, 3.02], [1.22, 1.21, 6.37], [2.58, 2.82, 4.14], [6.18, 4.65, 9.41], [5.09, 7.95, 0.86], [1.47, 0.25, 2.96], [6.39, 0.73, 1.92], [2.13, 4.46, 8.79], [5.52, 8.72, 5.51], [4.1, 1.67, 2.16], [3.08, 10.39, 8.24], [10.47, 3.61, 2.34], [2.14, 8.2, 0.82], [10.61, 6.53, 6.0], [8.72, 6.63, 3.06], [2.34, 3.74, 0.9], [3.5, 10.61, 0.53], [3.39, 0.43, 4.71], [6.29, 5.6, 1.51], [8.39, 4.74, 0.03], [7.87, 2.96, 3.43], [1.84, 7.31, 8.81], [3.87, 6.04, 10.34], [8.14, 9.79, 7.7], [9.43, 0.7, 2.42], [5.93, 2.92, 0.75], [6.16, 10.36, 10.24], [10.69, 3.33, 10.18], [2.97, 8.44, 6.23], [8.35, 4.85, 5.47], [6.02, 0.73, 7.31], [10.65, 3.81, 6.91], [10.45, 2.0, 4.53], [1.92, 1.81, 9.23], [10.51, 8.93, 1.42], [0.92, 9.61, 9.34], [10.49, 6.17, 0.24], [0.71, 0.86, 0.49], [4.61, 1.57, 9.37], [5.98, 6.03, 4.36]]}}, "density": {"method": "The volume that VASP's r²SCAN+rVV10 gave after the learned potential's quench.", "known_error": "It was 4% from the measured density (root mean square) in 45 oxide glasses and dense films.", "g_per_cm3": 4.81}, "thermal_conductivity": {"method": "Calculated by the harmonic theory of Allen and Feldman, in r²SCAN+rVV10 without spin, by our plane-wave PAW DFT code. That relaxed the cell's atoms again at its volume, to 0.003 eV/Å, and found its force constants by perturbation theory, at 500 eV and Γ. They were interpolated to 4×4×4 wavevectors, with the long-ranged forces of the Born charges. A mode's diffusivity sums its couplings to the others by the heat flux, and we gave that sum's delta function a Gaussian's standard deviation of 1.2 meV, which is four spacings of the lower half of the modes. The modes have Bose–Einstein statistics, and the structure is frozen at every temperature. Anharmonicity, the long free paths of sound waves, any electrons' heat and a film's interfaces are left out.", "known_error": "It usually reads low, and it failed its check on films. For about 55 bulk oxide glasses at room temperature, it gave a median 0.8 of the measured value, and 0.65 to 1.1 for eight in ten. About a quarter of those were measured as diffusivities, which we multiplied by our own heat capacities. For 19 oxide and nitride films the median was 0.8 too, but that range was 0.5 to 1.6, and it predicted the changes between one laboratory's films no better than assuming none. In–Zn and In–Ga–Zn oxides read 0.45 to 0.75, and no oxide of Hf or Zr could be checked. Other temperatures are nearly unchecked, and the cold values can be much lower still, as Si₃N₄'s was at 100 K.", "at_300_k_w_per_m_k": 0.784, "along_x_y_and_z_at_300_k_w_per_m_k": [0.818, 0.764, 0.769], "by_temperature_w_per_m_k": {"100 K": 0.427, "150 K": 0.574, "200 K": 0.671, "250 K": 0.737, "300 K": 0.784, "400 K": 0.842, "500 K": 0.874, "600 K": 0.893}}, "dielectric_response": {"method": "Perturbation theory in r²SCAN+rVV10 by our DFT code, on a shifted 2×2×2 mesh, with the ions' part from the harmonic modes at Γ. One soft mode can dominate that part in a cell.", "known_error": "These weren't themselves checked against measurements. In 356 oxide cells both constants were a median 2% above those of a method in VASP, whose static constant erred by about 25% against measured oxides. That one was 1.6 to 1.8 times too high for five of nine films with much La or Zr, and only 0.4 to 0.6 of the four highest measured constants, those of Nb₂O₅, SrTa₂O₆, LaLuO₃ and a bismuth borate.", "electronic_dielectric_constant": 3.3, "static_dielectric_constant": 9.43, "mean_born_charges_e": {"Ga": 2.97, "Ge": 3.39, "O": -1.89}}, "run_times": ["r²SCAN+rVV10 relaxation, perturbation theory with a field and Allen–Feldman sums in our DFT code (97 atoms): 560 s on 16 vCPUs (AMD EPYC)."]}